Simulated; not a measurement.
{"formula": "Ta4Nb2Ga3C3", "space_group": "C2/c", "property": "relaxed structure and formation energy", "method": {"name": "r²SCAN", "program": "dft", "known_error": "On alloys and other crystals with few anions or none in our tests, it missed measured formation enthalpies by 0.05 eV per atom and volumes by 1.5% on average. Its competing phases and elements may have used any of our builds. Put on one zero, their energies agreed within 0.13 meV per atom in nine of ten, but about one magnetic run in fifty ended in another state."}, "notes": ["A learned potential took the relaxation's first steps, and DFT finished it. No distortion of lower symmetry was looked for, except any that an order of spins or orbitals brings, so the crystal may be unstable against one.", "The values with spin–orbit coupling rest on a further run, with no atom moved. All the others leave it out.", "The hull is built from a list of measured and predicted phases of these elements, in the same method. Most of those were relaxed by a learned potential and then loosely by DFT, which in a few left the potential's cell as it was.", "In our tests the cohesive energies of 22 transition metals missed by 0.4 eV per atom on average, and a compound carries its elements' errors in proportion.", "The states at the Fermi level are averaged over about 0.1 eV.", "A label such as Ta1 counts that element's sites, in the structure's order.", "The formation energy is relative to bcc Ta, bcc Nb, α-Ga and graphite.", "Our list of phases has no other structure of this formula, so none was compared."], "values": {"formation_energy_eV_per_atom": -0.591, "energy_above_hull_meV_per_atom": 6, "cohesive_energy_eV_per_atom": 6.93, "band_gap_eV": 0.0, "states_at_fermi_level_per_eV_per_atom": 0.39, "unenhanced_sommerfeld_coefficient_mJ_per_K2_per_mol_of_atoms": 0.93, "density_g_per_cm3": 11.2, "volume_Å3_per_atom": 14.26, "magnetic_order": "none", "formation_energy_with_spin_orbit_eV_per_atom": -0.591, "band_gap_with_spin_orbit_eV": 0.0, "states_at_fermi_level_with_spin_orbit_per_eV_per_atom": 0.41, "dimensions_of_bonding": 3, "is_polar": false, "nearest_neighbours_Å": {"Ta–C": 2.17, "Nb–C": 2.19, "Ta–Ga": 2.81}, "neighbours": {"Ta1 and Ta2": "3 C at 2.17 Å, 3 Ga at 2.81 Å, 5 Ta at 3.04 to 3.13 Å and 4 Nb at 3.05 to 3.13 Å", "Nb": "3 C (1 at 2.19 and 2 at 2.20 Å), 3 Ga at 2.82 Å, 8 Ta at 3.05 to 3.13 Å and 1 Nb at 3.06 Å", "Ga1 and Ga2": "4 Ta at 2.81 Å, 2 Nb at 2.82 Å and 6 Ga at 3.09 to 3.17 Å [anticuboctahedron]", "C1 and C2": "4 Ta at 2.17 Å and 2 Nb at 2.19 to 2.20 Å [CTa₄Nb₂ octahedron]"}, "lowest_mixture_of_other_formulas": [{"formula": "Ta2C", "space_group": "P-3m1", "share_of_atoms": 0.333, "formation_energy_eV_per_atom": -0.698, "structure_is_from": "the Materials Project"}, {"formula": "TaNb2GaC2", "space_group": "P6_3/mmc", "share_of_atoms": 0.292, "formation_energy_eV_per_atom": -0.666, "structure_is_from": "our own calculations"}, {"formula": "Nb5Ga13", "space_group": "Cmmm", "share_of_atoms": 0.25, "formation_energy_eV_per_atom": -0.363, "structure_is_from": "the Materials Project"}, {"formula": "Ta3GaC2", "space_group": "P6_3/mmc", "share_of_atoms": 0.125, "formation_energy_eV_per_atom": -0.64, "structure_is_by_analogy": true}], "energy_above_that_mixture_meV_per_atom": 6}, "structure": {"cell": {"a": 9.354, "b": 5.401, "c": 13.907, "beta": 102.95}, "sites": [["Ta", "8f", 0.1133, 0.0848, 0.0899], ["Ta", "8f", 0.2208, 0.0826, 0.41], ["Nb", "8f", 0.052, 0.4174, 0.9083], ["Ga", "4e", 0, 0.9221, 0.25], ["Ga", "8f", 0.1694, 0.414, 0.2503], ["C", "4c", 0.25, 0.25, 0], ["C", "8f", 0.0842, 0.2475, 0.5]], "relaxed_in": "r²SCAN", "before_relaxation": {"source": "a calculated one from the Open Quantum Materials Database", "space_group": "C2/c", "cell": {"a": 9.409, "b": 5.434, "c": 13.983, "beta": 102.94}, "sites": [["Ta", "8f", 0.1131, 0.085, 0.0893], ["Ta", "8f", 0.2212, 0.0825, 0.4107], ["Nb", "8f", 0.0519, 0.4175, 0.9085], ["Ga", "4e", 0, 0.9238, 0.25], ["Ga", "8f", 0.1695, 0.4131, 0.2503], ["C", "4c", 0.25, 0.25, 0], ["C", "8f", 0.0843, 0.247, 0.5]]}}, "notes_on_the_results": {"notes": ["Through its 3 C, each Ta shares edges with 2 Ta and 1 Nb, and corners with 5 Ta (Ta–C–Ta 91 to 180°) and 4 Nb. Through its 3 C, Nb shares edges with 2 Ta and 1 Nb, and corners with 8 Ta and 1 Nb (Nb–C–Nb 180°). That count leaves out Ga.", "The relaxed crystal is itself among the listed phases, one from OQMD.", "No lower state came from starting with parallel or opposed spins."]}, "run_times": {"relaxation_and_ground_state": ["The learned potential PET-MAD, first guess at the structure, which DFT may not use (24 atoms): 16 s on 4 vCPUs (AMD EPYC).", "r²SCAN single point (24 atoms, 30 k-points, spin-polarised): 53 s on 4 vCPUs (Intel Xeon).", "r²SCAN single point, 10 runs: from 7 s (24 atoms, 96 k-points, light settings) to 57 s (48 atoms, 48 k-points, spin-polarised, light settings) on 16 vCPUs, summing to 4.3 min.", "r²SCAN relaxation, 2 runs (24 atoms, 5 steps): 24 s (120 k-points) and 33 s (300 k-points) on 16 vCPUs.", "r²SCAN single point with band energies (24 atoms, 144 k-points, bands at 164 k-points): 60 s on 16 vCPUs (Intel Xeon).", "r²SCAN single point with density of states (24 atoms, 54 k-points, 432-point k-mesh for the density of states): 28 s on 16 vCPUs (Intel Xeon).", "r²SCAN+SOC single point with density of states (24 atoms, 54 k-points, 432-point k-mesh for the density of states): 82 s on 16 vCPUs (Intel Xeon).", "Together these used 2.2 vCPU-hours."]}}